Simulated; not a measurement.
{"formula": "Mg2GeO4", "space_group": "Imma", "property": "point defect", "of": {"defect": "Mg on Ge's site"}, "method": {"name": "r²SCAN supercell at one k-point, searched from several starting structures in PBEsol, corrected for its size, and set against HSE06's band edges", "program": "VASP 6.6.1, with our DFT code for the band edges and the permittivity, and pydefect 0.10.1 for the correction", "known_error": "This sort of defect wasn't checked systematically, but donors' levels deeper than 0.1 eV were 0.4 eV from measured ones on average, and anion vacancies' 0.6 eV, and localised holes were up to 0.8 eV too deep; formation energies were 0.5 eV off for Schottky and Frenkel pairs, nearly all in halides, and a like calculation of neutral oxygen vacancies was 0.8 eV off."}, "notes": ["Charges from +2 to −2 were calculated, in a supercell of 84 atoms whose images lie 10.2 Å apart. There, at one mean-value k-point, away from Γ, VASP relaxed 19 defect structures with PBEsol, and then, with r²SCAN, the best at each charge that the defect held. A relaxation stops, often at its first step in the second functional, once it is predicted to gain under 4 meV more in the first or 8 meV in the second, and that gain is counted. One that runs out of steps may have up to 50 meV left. The size correction (after Kumagai and Oba) uses a static permittivity of 7.1 to 12.8 by axis.", "Each charge's spin was chosen at a k-point that splits degenerate levels, and in PBEsol unless another came close there, so a higher one may be the true one. Only the nearest neighbours are listed, so longer bonds may be left out. HSE06 often makes so wide a gap too narrow, by a few tenths of an eV or, in the widest, by over 2 eV, so levels may lie further from one edge or both than is given, and one just inside the true gap may be missed. The edges' error also passes into the formation energies of charged states, and of those with a shallow or localised carrier.", "The remaining notes are on the crystal's structure and ground state.", "The gap in r²SCAN is typically 20 to 30% too narrow, by our tests."], "caution": "Some of these results are doubtful; see the notes after them.", "structure": {"cell": {"a": 5.891, "b": 5.871, "c": 8.355}, "sites": [["Mg", "4c", 0.25, 0.25, 0.25], ["Mg", "4e", 0, 0.25, 0.6396], ["Ge", "4a", 0, 0, 0], ["O", "8h", 0, 0.0141, 0.2208], ["O", "8i", 0.2221, 0.25, 0.0007]], "relaxed_in": "r²SCAN", "starting_structure": "a guess, made by putting other elements into another crystal's structure, and relaxing or resizing it with learned potentials"}, "values": {"host_band_gap_eV": 4.93, "stable_charges": [0, -1, -2], "transition_levels": [{"charges": "0/-1", "above_valence_band_eV": null, "below_conduction_band_eV": null}, {"charges": "-1/-2", "above_valence_band_eV": 2.57, "below_conduction_band_eV": 2.36, "kind": "hole localised at the defect"}], "formation_energy_with_fermi_level_at_valence_band_top_eV": {"0": 3.9, "-1": 4.66, "-2": 7.23}, "formation_energy_with_fermi_level_in_mid_gap_eV": 2.2, "growth_for_these_energies": {"favours_the_defect": "most", "chemical_potentials_from_elements_at_0_K_eV": {"Mg": -4.99, "Ge": -3.46}, "in_equilibrium_with": ["the phases into which the crystal would decompose, in its place", "O₂ gas at 1000 K and 1 bar", "solid MgGeO₃ from the Materials Project", "solid Mg₁₄Ge₅O₂₄ from the Materials Project"]}, "opposite_growth": {"chemical_potentials_from_elements_at_0_K_eV": {"Mg": -3.26, "Ge": 0.0}, "in_equilibrium_with": ["the phases into which the crystal would decompose, in its place", "elemental Ge", "solid MgGeO₃ from the Materials Project", "solid Mg₁₄Ge₅O₂₄ from the Materials Project"], "adds_to_formation_energy_eV": 1.73}, "unpaired_electrons": {"0": 2, "-1": 1, "-2": 0}, "capture_of_a_carrier": {"charge_before": -1, "captures": "electron", "zero_phonon_line_eV": 2.36, "relaxation_energy_eV": 1.22, "mean_phonon_energy_meV": 63, "huang_rhys_factor": 19.3, "classical_barrier_to_nonradiative_capture_eV": 0.26, "emission_peak_if_radiative_eV": 1.13, "emission_width_at_300_K_eV": 0.71}}, "ground_state": {"method": "r²SCAN", "program": "our DFT code", "energy_above_hull_meV_per_atom": 52, "magnetic_order": "none"}, "notes_on_the_results": {"notes": ["Aligned by the mean electrostatic potential, HSE06's valence-band top lies 0.87 eV below r²SCAN's, and its conduction-band bottom 0.27 eV above r²SCAN's, whose gap is 3.78 eV with the supercell's settings. Unless it is said below, a deep level stays put while those edges move, so its depth changes by that edge's shift.", "The level (0/−1) isn't settled, since if the localised hole comes out too deep, it comes out too near the valence band. The crossing (0/−2) doesn't depend on that, and lies 1.66 eV above the valence-band top. At the level (−1/−2) the hole is localised on a single O (one with 4 Mg neighbours). Its energy is taken from the orbital that it empties, in the distorted cell with that orbital filled, since r²SCAN would spread it out, and moves with the valence-band top from r²SCAN to HSE06.", "At a charge of −2, it has 6 O at 2.00 to 2.12 Å, where Ge had 6 O at 1.85 to 1.97 Å. At a charge of 0, with two unpaired electrons and 59% of the atoms' spin on two O, it has 6 O at 2.04 to 2.09 Å, where Ge had 6 O at 1.85 to 1.97 Å. At a charge of −1 the defect has the localised hole. 79% of its orbital is on one O. The O's 4 bonds to Mg, of 1.87 to 2.00 Å, lengthen by between 0.08 and 0.18 Å.", "These energies put the crystal 34 meV per atom above its competing phases of other formulas, so it is taken as level with them, which narrows the chemical potentials' range or fixes them.", "At a charge of −1 the defect can capture an electron from the conduction-band bottom, which frees 2.36 eV. The atoms then move, by 1.6 amu^½ Å in mass-weighted distance, and give 1.22 eV to phonons, so the emission peaks at 1.13 eV. Of that relaxation, 0.37 eV is the correction for the cell's size, mostly for the ions' polarisation beyond it. The motion and its forces are only those within the cell. By the forces that set off that motion, the phonons' mean energy is 63 meV, and so the Huang–Rhys factor is 19. That makes the band 0.66 eV wide at half its height in the cold, and 0.71 eV at 300 K. The two states' parabolas cross 0.26 eV up, which is the classical barrier to capture without light. Any error in HSE06's gap passes into these energies. Stiff modes rule the phonons' mean energy, so the Huang–Rhys factor is a lower bound. In our tests in GaN, this method's emission peaks were 0.15 to 0.9 eV too low.", "By this method a hole also traps itself in the perfect crystal, by 0.80 eV, so no more than the rest of its depth binds it to the defect.", "These numbers aren't settled, and are only for information. Counted from the valence-band top, the runs put the level (0/−1) at 0.76 eV.", "O₂ is taken as no richer than at 1000 K and 1 bar, and all else is at 0 K. With the Fermi level less than 1.31 eV below the conduction-band bottom its energy is below zero, so it would form until it had pushed the Fermi level back.", "The remaining notes are on the crystal's structure and ground state.", "The crystal lies 52 meV per atom above another structure of this formula, a measured one (COD 9010486) in space group Fd-3m."]}, "run_times": {"this_property": ["Our DFT code, r²SCAN single point (14 atoms, 72 k-points): 4 s on 4 vCPUs (AMD EPYC).", "Our DFT code, HSE06 single point with band energies (14 atoms, 48 k-points, bands at 2 k-points): 36 s on 16 vCPUs (AMD EPYC).", "Our DFT code, r²SCAN single point with band energies (14 atoms, 5×5×5 k-mesh, bands at 4 k-points): 5 s on 4 vCPUs (AMD EPYC).", "Our DFT code, r²SCAN DFPT Γ-point phonons, permittivity and Born charges with their ground state (14 atoms, 72 k-points, further k-points of its own for the field's response): 20 s on 16 vCPUs (AMD EPYC).", "pydefect, finite-size charge corrections, 25 runs: 2 to 3 s each on 4 vCPUs (Intel Xeon), summing to 53 s.", "Its runs, timed or not, include those on the perfect crystal, and any on an element, but not those behind its hull of competing phases."]}}